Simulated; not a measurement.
{"formula": "Zn2Ge2AsP3", "space_group": "C2", "property": "self-trapping of a carrier as a small polaron", "of": {"carrier": "electron"}, "method": {"name": "r²SCAN supercell at one k-point, searched from several distortions in PBEsol, with the carrier's self-interaction avoided by taking its energy from an orbital of the distorted, neutral cell and its forces from a run with a twentieth of it, and corrected for the cell's size", "program": "VASP 6.6.1, with our DFT code for the permittivities, and pydefect 0.10.1 for the correction", "known_error": "In 34 cases in oxides and halides, of which only three were free holes, it agreed with measurement on whether a carrier traps itself."}, "notes": ["A starting distortion around a single atom was calculated for Ge and Zn, and for no other element.", "Only a few of the crystal's bonds and sites were distorted, so a trap elsewhere isn't ruled out.", "The remaining notes are on the crystal's structure and ground state.", "The gap in r²SCAN is typically 20 to 30% too narrow, by our tests."], "structure": {"cell": {"a": 12.142, "b": 5.493, "c": 5.511, "beta": 116.76}, "sites": [["Zn", "4c", 0.1291, 0, 0.8699], ["Ge", "4c", 0.1263, 0.5134, 0.381], ["As", "2a", 0, 0.2564, 0], ["P", "2b", 0, 0.7553, 0.5], ["P", "4c", 0.2501, 0.2594, 0.7441]], "relaxed_in": "r²SCAN", "starting_structure": "a calculated one from the Open Quantum Materials Database"}, "values": {"trapping_energy_eV": 0.0}, "ground_state": {"method": "r²SCAN", "program": "our DFT code", "energy_above_hull_meV_per_atom": 4, "magnetic_order": "none"}, "notes_on_the_results": {"notes": ["The supercell has 48 atoms, and its images lie 10.2 Å apart. In that cell, at one mean-value k-point, away from Γ, VASP relaxed three starting distortions with PBEsol, in which none bound the electron, and then the likeliest of them with r²SCAN. In r²SCAN, at that k-point, the undistorted cell's lowest empty orbital is 45% on Ge, 21% on P, 18% on As and 15% on Zn, counting only what lies within spheres about the atoms, which would miss much of it if it is s-like.", "No self-trapped electron was found. Held on and around one Ge (one with 1 As and 3 P neighbours), it costs 0.47 eV more than a free electron at the conduction-band bottom, and is on the verge of spreading out. So the trapping energy is given as 0. A large polaron, wider than the cell, isn't ruled out."]}, "run_times": {"this_property": ["Our DFT code, r²SCAN single point (8 atoms, 60 k-points): 5 s on 4 vCPUs (AMD EPYC 9R45).", "Our DFT code, r²SCAN DFPT Γ-point phonons, permittivity and Born charges with their ground state (8 atoms, 96 k-points, 384-point k-mesh for the density and further k-points of its own for the field's response): 97 s on 16 vCPUs (AMD EPYC).", "pydefect, finite-size charge corrections: 2 s on 4 vCPUs (AMD EPYC)."]}}